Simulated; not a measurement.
{"formula": "TiTe2", "space_group": "P6_3mc", "property": "optical response and colour of a metal", "method": {"name": "r²SCAN+rVV10", "program": "dft", "known_error": "In our tests on 21 metals, its reflectance near 633 nm missed the measured one by 4 percentage points in the median, but by 19 to 28 in copper, TiN and AuAl₂, and in an earlier test by 38 in VN."}, "notes": ["The spectrum is that of independent particles, without local fields or spin–orbit coupling. The free electrons' damping isn't calculated, but taken as 0.1 eV. The transitions between bands are smeared by 0.1 eV, and their lifetimes, which would smooth peaks and dips, are left out.", "A reflectance is a flat surface's at normal incidence, and the colour is that of its mirror reflection in daylight. They and ε are means over polarisations. The film is free-standing and has that mean ε, and the sunlight is AM1.5G. The sphere is far smaller than the wavelength, and a value for a range is a mean over photon energy. The dip is the lowest clear local minimum from 390 to 750 nm, and its place is only rough.", "Local fields would change ε most for light polarised perpendicular to its layers.", "The lowest plasmon is taken as the first energy at which ε₁ rises through zero with an ε₂ under 2, or under 5 if that zero is sharp. The strongest peak of energy loss can lie far higher."], "caution": "The crystal's structure or ground state is in some doubt; see the notes after the results.", "values": {"unscreened_plasma_energy_of_free_electrons_eV": 2.63, "least_unscreened_plasma_energy_over_polarisations_eV": 0.82, "polarisation_of_plasmon_and_onset": "across c", "lowest_plasmon_eV": 5.99, "interband_onset_eV": null, "reflectance_percent": {"450 nm": 36, "550 nm": 36, "633 nm": 30, "650 nm": 31}, "permittivity_at_633_nm": {"ε1": 5.8, "ε2": 6.4}, "dip_in_reflectance": {"wavelength_nm": 630, "reflectance_percent": 30}, "interband_ε2": {"0.5 eV": 10, "0.75 eV": 24, "1 eV": 29, "1.25 eV": 18, "1.5 eV": 8.9, "2 eV": 6.4, "3 eV": 12, "5 eV": 6.1}, "colour_CIELAB": {"L*": 65, "a*": -3, "b*": -2, "C*": 4}, "sunlight_absorbed_by_an_opaque_piece_percent": 56, "daylight_through_a_10_nm_film_percent": 45, "width_of_hyperbolic_range_eV": 0.14, "absorption_of_a_small_sphere_in_water_um2_per_um3": {"400 to 700 nm": 13, "700 to 1350 nm": 7.8}, "mean_interband_ε2_from_800_to_2500_nm": 20}, "structure": {"cell": {"a": 3.771, "c": 13.559}, "sites": [["Ti", "2b", "1/3", "2/3", 0], ["Te", "2a", 0, 0, 0.1264], ["Te", "2b", "1/3", "2/3", 0.3745]], "relaxed_in": "r²SCAN+rVV10", "starting_structure": "a calculated one from the Open Quantum Materials Database"}, "ground_state": {"method": "r²SCAN+rVV10", "program": "dft", "energy_above_hull_meV_per_atom": 7, "magnetic_order": "none"}, "notes_on_the_results": {"notes": ["The free electrons' plasma energy is 2.63 eV (3.2 across c and 0.8 along c). The plasmon is given for light polarised across c, where the crystal conducts best. That polarisation's ε₁ first rises through zero at 0.50 eV, but with an ε₂ of 16 that is too damped to count as a plasmon. The lowest zero that is sharp, or has little loss, is the plasmon at 5.99 eV. By axis, the lowest plasmons are: 5.99 eV (a zero at 0.50 eV is too damped) across c and none under 8 eV (a zero at 0.20 eV is too damped) along c.", "Up to 8 eV, the mean ε₂ of the transitions between bands has local peaks of 30 at 0.9 eV, 15 at 3.3 eV and 7.8 at 7.3 eV. For light polarised across c, the ε₂ of the transitions between bands is already over 1 at 0.3 eV, the lowest energy that is looked at, so no onset is given. A clear window, in which it stays under 1 just above the plasmon, is looked for only where the plasmon lies under 5 eV.", "At 633 nm, depending on the polarisation, it reflects 29% across c and 33% along c, a contrast of 4 points.", "Between 0.5 and 5 eV, a small sphere of it in water absorbs with its most prominent peak at 1.74 eV, where its cross-section for each volume is 17 μm² per μm³ and ε is −1.1 + 7.4i for the polarisation that absorbs most. By 5 eV that cross-section has risen further, to 87. The sphere's plasmon needs ε₁ near −3.5 and a small ε₂.", "From 0.3 eV, the lowest energy that is looked at, to 0.44 eV the crystal is hyperbolic: ε₁ is negative for one polarisation and positive for another, and in both larger in size than ε₂. The loss matters least at 0.36 eV, where ε is −51 + 27i across c and 18 + 6.6i along c. Its upper end is set by the negative ε₁, and just beyond it ε is −14 + 16i across c.", "The remaining notes are on the crystal's structure and ground state.", "The crystal lies 7 meV per atom above another structure of this formula, in space group P-3m1."]}, "run_times": {"this_property": ["r²SCAN+rVV10 single point with independent-particle optics (6 atoms, 576 k-points, 56 empty bands, k·p interpolation between the k-points): 37 min on 4 vCPUs (AMD EPYC)."]}}